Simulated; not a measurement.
{"material": "amorphous Ta₀.₉La₀.₁O₁.₇₅N₀.₄₄ on 4H-SiC", "family": "amorphous insulators on GaN and silicon carbide", "design": {"channel": "4H-SiC", "host": "Ta", "guest": "La", "share": 0.1, "nitrogen": 0.2}, "what": "one periodic stack of amorphous Ta₀.₉La₀.₁O₁.₇₅N₀.₄₄ and 4H-SiC(0001), with two interfaces", "formula": "La3Ta26C120H24N15O59Si120", "method": "Quenched from the melt with the learned potential PET-MAD, and partly relaxed in r²SCAN with the channel's inner planes held. The barriers use this stack's line-up, HSE06 edges for the channel, and dielectric-dependent PBE0 edges for the vibrating glass. The channel is two mirrored halves, whose backs are capped with hydrogen and face each other across a gap.", "check_against_measurements": {"summary": "Barriers for holes were compared with 18 photoemission values from three groups, mostly of simple oxides on GaN. A change of insulator within one group's values was 0.63 eV off, against 1.03 eV for predicting no change, but among the metal oxides alone it was hardly better than predicting no change. Barriers for electrons failed the same check (1.6 eV off, no better than no change), and oxynitrides, the interface's own dipole and the other properties are unchecked.", "properties": {"barrier for holes": {"bar": "missed, with an error in a change of 0.63 eV, where 0.5 was allowed and predicting no change gives 1.03", "least_change_taken_as_resolved": "0.65 eV"}}, "failed": {"barrier for electrons": "an error in a change of 1.63 eV, against a bar of 0.50 and 1.60 for predicting no change"}}, "known_limit": "Against 12 measured cases on GaN and SiC, ten of this method's conduction edges were within about 0.8 eV, as often high as low. MgO's was about 3 eV too low, and that of an oxide of Al and Ti 1.5 eV too high. So a change in the barrier for electrons between insulators was no better than predicting none.", "caveats": ["By our own rule, a cell is partly crystallised if its cations' strongest Bragg peak is over half a perfect crystal's. Glassy ones have 0.15 to 0.4 of it, and some lie between.", "The hybrid's gaps of these glasses can miss those of real films by about 2 eV either way. Silica's is 9.9 eV against a measured 8.9 (Afanas'ev and Stesmans, 2000), and MgO's barriers on GaN are 2.3 eV for holes and 0.1 for electrons, against a measured 1.2 and 2.8 (Supardan and colleagues, 2019)."], "quench_ps": 13.8, "partly_crystallised": false, "strongest_bragg_peak_of_the_cations": 0.231, "barriers_ev": {"electrons": 0.197, "holes": 1.055}, "r2scan_gap_at_one_k_point_ev": 2.376, "largest_force_left_ev_angstrom": 0.049, "structure_from_learned_potential": {"lattice_angstrom": [[9.228, 5.328, 0.0], [-9.228, 5.328, 0.0], [0.0, 0.0, 45.091]], "sites_fractional": [["Si", 0.9994, 0.5015, 0.6058], ["Si", 0.1618, 0.8328, 0.6077], ["Si", 0.9997, 0.0051, 0.6081], ["Si", 0.1652, 0.3381, 0.6062], ["Si", 0.3298, 0.6675, 0.6052], ["Si", 0.3292, 0.1691, 0.6095], ["Si", 0.4996, 0.501, 0.6106], ["Si", 0.6621, 0.8317, 0.6109], ["Si", 0.4958, 0.9993, 0.6073], ["Si", 0.6685, 0.333, 0.6079], ["Si", 0.8328, 0.668, 0.6086], ["Si", 0.8318, 0.1664, 0.6067], ["C", 0.1636, 0.668, 0.5926], ["C", 0.3292, 0.0019, 0.595], ["C", 0.166, 0.1699, 0.5936], ["C", 0.3345, 0.502, 0.5936], ["C", 0.4987, 0.8339, 0.5936], ["C", 0.4992, 0.333, 0.5958], ["C", 0.6655, 0.6674, 0.5955], ["C", 0.8299, 0.9982, 0.595], ["C", 0.6642, 0.1652, 0.5936], ["C", 0.8324, 0.5016, 0.5936], ["C", 0.9976, 0.8364, 0.5943], ["C", 0.9973, 0.3343, 0.5927], ["Si", 0.166, 0.667, 0.5512], ["Si", 0.3324, 0.0006, 0.5524], ["Si", 0.1668, 0.1671, 0.5519], ["Si", 0.3343, 0.5003, 0.5519], ["Si", 0.5005, 0.8335, 0.552], ["Si", 0.4996, 0.3333, 0.5529], ["Si", 0.6663, 0.6669, 0.553], ["Si", 0.8323, 0.9989, 0.5525], ["Si", 0.6661, 0.1662, 0.5518], ["Si", 0.8329, 0.5004, 0.5518], ["Si", 0.9993, 0.834, 0.5522], ["Si", 0.9995, 0.3334, 0.5513], ["C", 0.1667, 0.5, 0.5381], ["C", 0.3333, 0.8333, 0.5381], ["C", 0.1667, 1.0, 0.5381], ["C", 0.3333, 0.3333, 0.5381], ["C", 0.5, 0.6667, 0.5381], ["C", 0.5, 0.1667, 0.5381], ["C", 0.6667, 0.5, 0.5381], ["C", 0.8333, 0.8333, 0.5381], ["C", 0.6667, 1.0, 0.5381], ["C", 0.8333, 0.3333, 0.5381], ["C", 0.0, 0.6667, 0.5381], ["C", 0.0, 0.1667, 0.5381], ["Si", 0.1667, 0.5, 0.4961], ["Si", 0.3333, 0.8333, 0.4961], ["Si", 0.1667, 1.0, 0.4961], ["Si", 0.3333, 0.3333, 0.4961], ["Si", 0.5, 0.6667, 0.4961], ["Si", 0.5, 0.1667, 0.4961], ["Si", 0.6667, 0.5, 0.4961], ["Si", 0.8333, 0.8333, 0.4961], ["Si", 0.6667, 1.0, 0.4961], ["Si", 0.8333, 0.3333, 0.4961], ["Si", 0.0, 0.6667, 0.4961], ["Si", 0.0, 0.1667, 0.4961], ["C", 0.1667, 0.6667, 0.4821], ["C", 0.3333, 0.0, 0.4821], ["C", 0.1667, 0.1667, 0.4821], ["C", 0.3333, 0.5, 0.4821], ["C", 0.5, 0.8333, 0.4821], ["C", 0.5, 0.3333, 0.4821], ["C", 0.6667, 0.6667, 0.4821], ["C", 0.8333, 0.0, 0.4821], ["C", 0.6667, 0.1667, 0.4821], ["C", 0.8333, 0.5, 0.4821], ["C", 0.0, 0.8333, 0.4821], ["C", 0.0, 0.3333, 0.4821], ["Si", 0.1667, 0.6667, 0.4402], ["Si", 0.3333, 0.0, 0.4402], ["Si", 0.1667, 0.1667, 0.4402], ["Si", 0.3333, 0.5, 0.4402], ["Si", 0.5, 0.8333, 0.4402], ["Si", 0.5, 0.3333, 0.4402], ["Si", 0.6667, 0.6667, 0.4402], ["Si", 0.8333, 0.0, 0.4402], ["Si", 0.6667, 0.1667, 0.4402], ["Si", 0.8333, 0.5, 0.4402], ["Si", 0.0, 0.8333, 0.4402], ["Si", 0.0, 0.3333, 0.4402], ["C", 1.0, 0.5, 0.4264], ["C", 0.1667, 0.8333, 0.4264], ["C", 0.0, 0.0, 0.4264], ["C", 0.1667, 0.3333, 0.4264], ["C", 0.3333, 0.6667, 0.4264], ["C", 0.3333, 0.1667, 0.4264], ["C", 0.5, 0.5, 0.4264], ["C", 0.6667, 0.8333, 0.4264], ["C", 0.5, 1.0, 0.4264], ["C", 0.6667, 0.3333, 0.4264], ["C", 0.8333, 0.6667, 0.4264], ["C", 0.8333, 0.1667, 0.4264], ["Si", 1.0, 0.5, 0.3844], ["Si", 0.1667, 0.8333, 0.3844], ["Si", 0.0, 0.0, 0.3844], ["Si", 0.1667, 0.3333, 0.3844], ["Si", 0.3333, 0.6667, 0.3844], ["Si", 0.3333, 0.1667, 0.3844], ["Si", 0.5, 0.5, 0.3844], ["Si", 0.6667, 0.8333, 0.3844], ["Si", 0.5, 1.0, 0.3844], ["Si", 0.6667, 0.3333, 0.3844], ["Si", 0.8333, 0.6667, 0.3844], ["Si", 0.8333, 0.1667, 0.3844], ["C", 0.1667, 0.6667, 0.3704], ["C", 0.3333, 0.0, 0.3704], ["C", 0.1667, 0.1667, 0.3704], ["C", 0.3333, 0.5, 0.3704], ["C", 0.5, 0.8333, 0.3704], ["C", 0.5, 0.3333, 0.3704], ["C", 0.6667, 0.6667, 0.3704], ["C", 0.8333, 0.0, 0.3704], ["C", 0.6667, 0.1667, 0.3704], ["C", 0.8333, 0.5, 0.3704], ["C", 0.0, 0.8333, 0.3704], ["C", 0.0, 0.3333, 0.3704], ["H", 0.1667, 0.6667, 0.3467], ["H", 0.3333, 0.0, 0.3467], ["H", 0.1667, 0.1667, 0.3467], ["H", 0.3333, 0.5, 0.3467], ["H", 0.5, 0.8333, 0.3467], ["H", 0.5, 0.3333, 0.3467], ["H", 0.6667, 0.6667, 0.3467], ["H", 0.8333, 0.0, 0.3467], ["H", 0.6667, 0.1667, 0.3467], ["H", 0.8333, 0.5, 0.3467], ["H", 0.0, 0.8333, 0.3467], ["H", 0.0, 0.3333, 0.3467], ["Si", 0.0062, 0.5049, 0.0006], ["Si", 0.1747, 0.8352, 0.0002], ["Si", 0.9995, 0.001, 0.9969], ["Si", 0.1667, 0.3337, 0.9997], ["Si", 0.3372, 0.6672, 0.0013], ["Si", 0.338, 0.1647, 0.9987], ["Si", 0.5002, 0.4998, 0.0013], ["Si", 0.6684, 0.8324, 0.0004], ["Si", 0.5054, 0.9999, 0.0029], ["Si", 0.6751, 0.338, 0.9995], ["Si", 0.8351, 0.6703, 0.9988], ["Si", 0.8371, 0.1677, 0.0009], ["C", 0.1719, 0.6692, 0.0147], ["C", 0.3377, 0.0017, 0.0146], ["C", 0.1694, 0.1659, 0.0118], ["C", 0.3331, 0.4988, 0.0144], ["C", 0.5031, 0.8326, 0.0148], ["C", 0.5032, 0.3325, 0.0126], ["C", 0.6685, 0.666, 0.0143], ["C", 0.8356, 0.9993, 0.014], ["C", 0.6706, 0.1695, 0.0142], ["C", 0.8379, 0.505, 0.0136], ["C", 0.0044, 0.8363, 0.0119], ["C", 0.003, 0.3359, 0.0144], ["Si", 0.1674, 0.6671, 0.0562], ["Si", 0.3336, 0.0004, 0.0562], ["Si", 0.1667, 0.166, 0.0549], ["Si", 0.3327, 0.4995, 0.0561], ["Si", 0.5006, 0.833, 0.0564], ["Si", 0.5005, 0.3328, 0.0554], ["Si", 0.6673, 0.6666, 0.0559], ["Si", 0.8342, 0.9997, 0.0557], ["Si", 0.6676, 0.1676, 0.0561], ["Si", 0.834, 0.5012, 0.0556], ["Si", 0.0005, 0.8341, 0.055], ["Si", 0.0007, 0.3339, 0.056], ["C", 0.1667, 0.5, 0.0697], ["C", 0.3333, 0.8333, 0.0697], ["C", 0.1667, 1.0, 0.0697], ["C", 0.3333, 0.3333, 0.0697], ["C", 0.5, 0.6667, 0.0697], ["C", 0.5, 0.1667, 0.0697], ["C", 0.6667, 0.5, 0.0697], ["C", 0.8333, 0.8333, 0.0697], ["C", 0.6667, 1.0, 0.0697], ["C", 0.8333, 0.3333, 0.0697], ["C", 0.0, 0.6667, 0.0697], ["C", 0.0, 0.1667, 0.0697], ["Si", 0.1667, 0.5, 0.1117], ["Si", 0.3333, 0.8333, 0.1117], ["Si", 0.1667, 1.0, 0.1117], ["Si", 0.3333, 0.3333, 0.1117], ["Si", 0.5, 0.6667, 0.1117], ["Si", 0.5, 0.1667, 0.1117], ["Si", 0.6667, 0.5, 0.1117], ["Si", 0.8333, 0.8333, 0.1117], ["Si", 0.6667, 1.0, 0.1117], ["Si", 0.8333, 0.3333, 0.1117], ["Si", 0.0, 0.6667, 0.1117], ["Si", 0.0, 0.1667, 0.1117], ["C", 0.1667, 0.6667, 0.1257], ["C", 0.3333, 0.0, 0.1257], ["C", 0.1667, 0.1667, 0.1257], ["C", 0.3333, 0.5, 0.1257], ["C", 0.5, 0.8333, 0.1257], ["C", 0.5, 0.3333, 0.1257], ["C", 0.6667, 0.6667, 0.1257], ["C", 0.8333, 0.0, 0.1257], ["C", 0.6667, 0.1667, 0.1257], ["C", 0.8333, 0.5, 0.1257], ["C", 0.0, 0.8333, 0.1257], ["C", 0.0, 0.3333, 0.1257], ["Si", 0.1667, 0.6667, 0.1675], ["Si", 0.3333, 0.0, 0.1675], ["Si", 0.1667, 0.1667, 0.1675], ["Si", 0.3333, 0.5, 0.1675], ["Si", 0.5, 0.8333, 0.1675], ["Si", 0.5, 0.3333, 0.1675], ["Si", 0.6667, 0.6667, 0.1675], ["Si", 0.8333, 0.0, 0.1675], ["Si", 0.6667, 0.1667, 0.1675], ["Si", 0.8333, 0.5, 0.1675], ["Si", 0.0, 0.8333, 0.1675], ["Si", 0.0, 0.3333, 0.1675], ["C", 1.0, 0.5, 0.1814], ["C", 0.1667, 0.8333, 0.1814], ["C", 0.0, 0.0, 0.1814], ["C", 0.1667, 0.3333, 0.1814], ["C", 0.3333, 0.6667, 0.1814], ["C", 0.3333, 0.1667, 0.1814], ["C", 0.5, 0.5, 0.1814], ["C", 0.6667, 0.8333, 0.1814], ["C", 0.5, 1.0, 0.1814], ["C", 0.6667, 0.3333, 0.1814], ["C", 0.8333, 0.6667, 0.1814], ["C", 0.8333, 0.1667, 0.1814], ["Si", 1.0, 0.5, 0.2234], ["Si", 0.1667, 0.8333, 0.2234], ["Si", 0.0, 0.0, 0.2234], ["Si", 0.1667, 0.3333, 0.2234], ["Si", 0.3333, 0.6667, 0.2234], ["Si", 0.3333, 0.1667, 0.2234], ["Si", 0.5, 0.5, 0.2234], ["Si", 0.6667, 0.8333, 0.2234], ["Si", 0.5, 1.0, 0.2234], ["Si", 0.6667, 0.3333, 0.2234], ["Si", 0.8333, 0.6667, 0.2234], ["Si", 0.8333, 0.1667, 0.2234], ["C", 0.1667, 0.6667, 0.2373], ["C", 0.3333, 0.0, 0.2373], ["C", 0.1667, 0.1667, 0.2373], ["C", 0.3333, 0.5, 0.2373], ["C", 0.5, 0.8333, 0.2373], ["C", 0.5, 0.3333, 0.2373], ["C", 0.6667, 0.6667, 0.2373], ["C", 0.8333, 0.0, 0.2373], ["C", 0.6667, 0.1667, 0.2373], ["C", 0.8333, 0.5, 0.2373], ["C", 0.0, 0.8333, 0.2373], ["C", 0.0, 0.3333, 0.2373], ["H", 0.1667, 0.6667, 0.2611], ["H", 0.3333, 0.0, 0.2611], ["H", 0.1667, 0.1667, 0.2611], ["H", 0.3333, 0.5, 0.2611], ["H", 0.5, 0.8333, 0.2611], ["H", 0.5, 0.3333, 0.2611], ["H", 0.6667, 0.6667, 0.2611], ["H", 0.8333, 0.0, 0.2611], ["H", 0.6667, 0.1667, 0.2611], ["H", 0.8333, 0.5, 0.2611], ["H", 0.0, 0.8333, 0.2611], ["H", 0.0, 0.3333, 0.2611], ["O", 0.0982, 0.2235, 0.9019], ["Ta", 0.8451, 0.328, 0.6682], ["N", 0.55, 0.9289, 0.7054], ["N", 0.9809, 0.0032, 0.9578], ["N", 0.1623, 0.3479, 0.6442], ["O", 0.6818, 0.2752, 0.8208], ["Ta", 0.6273, 0.6183, 0.8192], ["Ta", 0.3878, 0.2097, 0.7498], ["N", 0.2496, 0.283, 0.759], ["O", 0.0833, 0.7986, 0.8522], ["O", 0.8898, 0.0368, 0.8077], ["O", 0.0188, 0.3682, 0.6932], ["N", 0.5784, 0.1804, 0.7502], ["N", 0.6115, 0.6854, 0.9132], ["O", 0.0426, 0.3027, 0.8274], ["O", 0.8287, 0.7446, 0.8055], ["O", 0.8532, 0.4775, 0.7476], ["Ta", 0.4003, 0.0253, 0.9385], ["N", 0.8824, 0.2975, 0.9165], ["Ta", 0.7972, 0.8753, 0.7797], ["O", 0.1536, 0.3229, 0.963], ["La", 0.2456, 0.3672, 0.8599], ["O", 0.2058, 0.8415, 0.9641], ["O", 0.016, 0.0332, 0.6445], ["O", 0.393, 0.0516, 0.8397], ["O", 0.9822, 0.481, 0.8005], ["O", 0.6632, 0.8194, 0.9645], ["Ta", 0.6958, 0.3377, 0.7255], ["N", 0.9226, 0.4812, 0.8601], ["O", 0.2999, 0.8653, 0.9143], ["O", 0.004, 0.5018, 0.6433], ["O", 0.3481, 0.1446, 0.9617], ["Ta", 0.8148, 0.8268, 0.9355], ["O", 0.7248, 0.2159, 0.6994], ["N", 0.0617, 0.1186, 0.707], ["O", 0.1421, 0.8139, 0.6437], ["O", 0.3077, 0.172, 0.6467], ["La", 0.5822, 0.5899, 0.6922], ["O", 0.8413, 0.184, 0.6431], ["O", 0.5581, 0.1199, 0.9114], ["O", 0.3251, 0.5052, 0.8028], ["Ta", 0.0025, 0.684, 0.6723], ["Ta", 0.1778, 0.6743, 0.9348], ["O", 0.7173, 0.9891, 0.7601], ["Ta", 0.0522, 0.9639, 0.7295], ["Ta", 0.161, 0.193, 0.667], ["O", 0.8432, 0.8292, 0.7416], ["Ta", 0.8801, 0.3432, 0.8329], ["O", 0.8307, 0.6869, 0.9621], ["O", 0.1101, 0.754, 0.77], ["N", 0.6455, 0.8297, 0.6492], ["O", 0.4933, 0.5805, 0.7415], ["Ta", 0.4321, 0.5826, 0.9336], ["O", 0.7005, 0.3528, 0.9634], ["O", 0.2656, 0.3803, 0.6955], ["Ta", 0.2092, 0.5158, 0.674], ["O", 0.3404, 0.6644, 0.9646], ["O", 0.7205, 0.4791, 0.9076], ["O", 0.2058, 0.1827, 0.824], ["O", 0.8474, 0.1729, 0.9654], ["O", 0.78, 0.1622, 0.8602], ["O", 0.2706, 0.5871, 0.9128], ["O", 0.4841, 0.9871, 0.6435], ["O", 0.5013, 0.5831, 0.8539], ["N", 0.1901, 0.5255, 0.7474], ["O", 0.4819, 0.3335, 0.8623], ["O", 0.6969, 0.3317, 0.6435], ["O", 0.0076, 0.8141, 0.7], ["Ta", 0.4952, 0.8429, 0.6676], ["N", 0.0184, 0.5252, 0.9627], ["O", 0.384, 0.1529, 0.7897], ["O", 0.1448, 0.6467, 0.6891], ["O", 0.8039, 0.0065, 0.915], ["O", 0.8367, 0.4958, 0.6899], ["Ta", 0.7373, 0.128, 0.8994], ["N", 0.013, 0.6237, 0.9117], ["Ta", 0.5886, 0.521, 0.8866], ["O", 0.3159, 0.6691, 0.6417], ["O", 0.4114, 0.8172, 0.7656], ["O", 0.4843, 0.5009, 0.9654], ["O", 0.0475, 0.0043, 0.7737], ["O", 0.5594, 0.4367, 0.8037], ["O", 0.5338, 0.3633, 0.7194], ["Ta", 0.1332, 0.3219, 0.7335], ["O", 0.9044, 0.7957, 0.9033], ["O", 0.8483, 0.667, 0.6449], ["O", 0.7484, 0.6202, 0.8567], ["N", 0.5963, 0.7424, 0.7929], ["Ta", 0.8551, 0.448, 0.9337], ["O", 0.397, 0.4269, 0.9075], ["N", 0.2618, 0.0348, 0.733], ["O", 0.5072, 0.9925, 0.9661], ["La", 0.1799, 0.9259, 0.8092], ["Ta", 0.9384, 0.6643, 0.8743], ["Ta", 0.4928, 0.2375, 0.8268], ["O", 0.3989, 0.6487, 0.6894], ["Ta", 0.3967, 0.6222, 0.7698], ["O", 0.9844, 0.2454, 0.7625], ["Ta", 0.0429, 0.5631, 0.7638], ["Ta", 0.0015, 0.1827, 0.9375], ["O", 0.4998, 0.4996, 0.6463], ["Ta", 0.0752, 0.1906, 0.7959], ["Ta", 0.5537, 0.9799, 0.7448]]}, "structure_after_r2scan": {"lattice_angstrom": [[9.228, 5.328, 0.0], [-9.228, 5.328, 0.0], [0.0, 0.0, 45.091]], "sites_fractional": [["Si", 0.9986, 0.5006, 0.6055], ["Si", 0.1614, 0.8317, 0.6075], ["Si", 0.9993, 0.0043, 0.6079], ["Si", 0.1652, 0.3373, 0.6061], ["Si", 0.3291, 0.6664, 0.6053], ["Si", 0.3294, 0.1681, 0.6092], ["Si", 0.4992, 0.4998, 0.61], ["Si", 0.6616, 0.8303, 0.6107], ["Si", 0.4955, 0.9981, 0.6075], ["Si", 0.668, 0.3322, 0.6076], ["Si", 0.8324, 0.6672, 0.6083], ["Si", 0.8312, 0.1657, 0.6064], ["C", 0.1634, 0.6673, 0.5926], ["C", 0.3292, 0.0008, 0.595], ["C", 0.1659, 0.1691, 0.5934], ["C", 0.3343, 0.5016, 0.5935], ["C", 0.4981, 0.833, 0.5936], ["C", 0.4991, 0.3323, 0.5956], ["C", 0.6653, 0.6665, 0.5953], ["C", 0.8295, 0.9975, 0.5949], ["C", 0.6634, 0.1641, 0.5935], ["C", 0.8319, 0.501, 0.5934], ["C", 0.9975, 0.8358, 0.5942], ["C", 0.9972, 0.3336, 0.5926], ["Si", 0.1659, 0.6668, 0.5513], ["Si", 0.3324, 0.0004, 0.5524], ["Si", 0.1668, 0.167, 0.5518], ["Si", 0.3342, 0.5002, 0.5518], ["Si", 0.5003, 0.8333, 0.552], ["Si", 0.4997, 0.333, 0.5528], ["Si", 0.6663, 0.6668, 0.5529], ["Si", 0.8321, 0.9986, 0.5524], ["Si", 0.6658, 0.1659, 0.5519], ["Si", 0.8329, 0.5002, 0.5518], ["Si", 0.9993, 0.8339, 0.5522], ["Si", 0.9995, 0.3333, 0.5513], ["C", 0.1667, 0.5, 0.5381], ["C", 0.3333, 0.8333, 0.5381], ["C", 0.1667, 1.0, 0.5381], ["C", 0.3333, 0.3333, 0.5381], ["C", 0.5, 0.6667, 0.5381], ["C", 0.5, 0.1667, 0.5381], ["C", 0.6667, 0.5, 0.5381], ["C", 0.8333, 0.8333, 0.5381], ["C", 0.6667, 1.0, 0.5381], ["C", 0.8333, 0.3333, 0.5381], ["C", 0.0, 0.6667, 0.5381], ["C", 0.0, 0.1667, 0.5381], ["Si", 0.1667, 0.5, 0.4961], ["Si", 0.3333, 0.8333, 0.4961], ["Si", 0.1667, 1.0, 0.4961], ["Si", 0.3333, 0.3333, 0.4961], ["Si", 0.5, 0.6667, 0.4961], ["Si", 0.5, 0.1667, 0.4961], ["Si", 0.6667, 0.5, 0.4961], ["Si", 0.8333, 0.8333, 0.4961], ["Si", 0.6667, 1.0, 0.4961], ["Si", 0.8333, 0.3333, 0.4961], ["Si", 0.0, 0.6667, 0.4961], ["Si", 0.0, 0.1667, 0.4961], ["C", 0.1667, 0.6667, 0.4821], ["C", 0.3333, 0.0, 0.4821], ["C", 0.1667, 0.1667, 0.4821], ["C", 0.3333, 0.5, 0.4821], ["C", 0.5, 0.8333, 0.4821], ["C", 0.5, 0.3333, 0.4821], ["C", 0.6667, 0.6667, 0.4821], ["C", 0.8333, 0.0, 0.4821], ["C", 0.6667, 0.1667, 0.4821], ["C", 0.8333, 0.5, 0.4821], ["C", 0.0, 0.8333, 0.4821], ["C", 0.0, 0.3333, 0.4821], ["Si", 0.1667, 0.6667, 0.4402], ["Si", 0.3333, 0.0, 0.4402], ["Si", 0.1667, 0.1667, 0.4402], ["Si", 0.3333, 0.5, 0.4402], ["Si", 0.5, 0.8333, 0.4402], ["Si", 0.5, 0.3333, 0.4402], ["Si", 0.6667, 0.6667, 0.4402], ["Si", 0.8333, 0.0, 0.4402], ["Si", 0.6667, 0.1667, 0.4402], ["Si", 0.8333, 0.5, 0.4402], ["Si", 0.0, 0.8333, 0.4402], ["Si", 0.0, 0.3333, 0.4402], ["C", 1.0, 0.5, 0.4264], ["C", 0.1667, 0.8333, 0.4264], ["C", 0.0, 0.0, 0.4264], ["C", 0.1667, 0.3333, 0.4264], ["C", 0.3333, 0.6667, 0.4264], ["C", 0.3333, 0.1667, 0.4264], ["C", 0.5, 0.5, 0.4264], ["C", 0.6667, 0.8333, 0.4264], ["C", 0.5, 1.0, 0.4264], ["C", 0.6667, 0.3333, 0.4264], ["C", 0.8333, 0.6667, 0.4264], ["C", 0.8333, 0.1667, 0.4264], ["Si", 1.0, 0.5, 0.3844], ["Si", 0.1667, 0.8333, 0.3844], ["Si", 0.0, 0.0, 0.3844], ["Si", 0.1667, 0.3333, 0.3844], ["Si", 0.3333, 0.6667, 0.3844], ["Si", 0.3333, 0.1667, 0.3844], ["Si", 0.5, 0.5, 0.3844], ["Si", 0.6667, 0.8333, 0.3844], ["Si", 0.5, 1.0, 0.3844], ["Si", 0.6667, 0.3333, 0.3844], ["Si", 0.8333, 0.6667, 0.3844], ["Si", 0.8333, 0.1667, 0.3844], ["C", 0.1667, 0.6667, 0.3704], ["C", 0.3333, 0.0, 0.3704], ["C", 0.1667, 0.1667, 0.3704], ["C", 0.3333, 0.5, 0.3704], ["C", 0.5, 0.8333, 0.3704], ["C", 0.5, 0.3333, 0.3704], ["C", 0.6667, 0.6667, 0.3704], ["C", 0.8333, 0.0, 0.3704], ["C", 0.6667, 0.1667, 0.3704], ["C", 0.8333, 0.5, 0.3704], ["C", 0.0, 0.8333, 0.3704], ["C", 0.0, 0.3333, 0.3704], ["H", 0.1667, 0.6667, 0.3467], ["H", 0.3333, 0.0, 0.3467], ["H", 0.1667, 0.1667, 0.3467], ["H", 0.3333, 0.5, 0.3467], ["H", 0.5, 0.8333, 0.3467], ["H", 0.5, 0.3333, 0.3467], ["H", 0.6667, 0.6667, 0.3467], ["H", 0.8333, 0.0, 0.3467], ["H", 0.6667, 0.1667, 0.3467], ["H", 0.8333, 0.5, 0.3467], ["H", 0.0, 0.8333, 0.3467], ["H", 0.0, 0.3333, 0.3467], ["Si", 0.0043, 0.5028, 0.0004], ["Si", 0.173, 0.8333, 0.0003], ["Si", 0.9981, 0.9993, 0.9969], ["Si", 0.1656, 0.3317, 0.9998], ["Si", 0.3355, 0.6653, 0.0013], ["Si", 0.3366, 0.1635, 0.9988], ["Si", 0.499, 0.4981, 0.0013], ["Si", 0.6669, 0.8309, 0.0004], ["Si", 0.5038, 0.9982, 0.0026], ["Si", 0.6733, 0.3361, 0.9997], ["Si", 0.8333, 0.6685, 0.9991], ["Si", 0.8358, 0.166, 0.001], ["C", 0.1703, 0.6675, 0.0146], ["C", 0.3365, 0.0002, 0.0145], ["C", 0.1684, 0.1645, 0.0119], ["C", 0.332, 0.4973, 0.0144], ["C", 0.5017, 0.8314, 0.0147], ["C", 0.5021, 0.3313, 0.0128], ["C", 0.667, 0.6646, 0.0143], ["C", 0.8343, 0.998, 0.014], ["C", 0.6691, 0.1676, 0.0141], ["C", 0.8364, 0.5034, 0.0137], ["C", 0.0033, 0.8346, 0.0119], ["C", 0.002, 0.3344, 0.0144], ["Si", 0.1671, 0.6667, 0.0561], ["Si", 0.3335, 0.0001, 0.0561], ["Si", 0.1666, 0.1657, 0.0549], ["Si", 0.3324, 0.4992, 0.0561], ["Si", 0.5003, 0.8327, 0.0563], ["Si", 0.5003, 0.3325, 0.0554], ["Si", 0.667, 0.6663, 0.0559], ["Si", 0.8338, 0.9993, 0.0556], ["Si", 0.6672, 0.1671, 0.056], ["Si", 0.8337, 0.5009, 0.0556], ["Si", 0.0004, 0.8338, 0.0549], ["Si", 0.0006, 0.3338, 0.0559], ["C", 0.1667, 0.5, 0.0697], ["C", 0.3333, 0.8333, 0.0697], ["C", 0.1667, 1.0, 0.0697], ["C", 0.3333, 0.3333, 0.0697], ["C", 0.5, 0.6667, 0.0697], ["C", 0.5, 0.1667, 0.0697], ["C", 0.6667, 0.5, 0.0697], ["C", 0.8333, 0.8333, 0.0697], ["C", 0.6667, 1.0, 0.0697], ["C", 0.8333, 0.3333, 0.0697], ["C", 0.0, 0.6667, 0.0697], ["C", 0.0, 0.1667, 0.0697], ["Si", 0.1667, 0.5, 0.1117], ["Si", 0.3333, 0.8333, 0.1117], ["Si", 0.1667, 1.0, 0.1117], ["Si", 0.3333, 0.3333, 0.1117], ["Si", 0.5, 0.6667, 0.1117], ["Si", 0.5, 0.1667, 0.1117], ["Si", 0.6667, 0.5, 0.1117], ["Si", 0.8333, 0.8333, 0.1117], ["Si", 0.6667, 1.0, 0.1117], ["Si", 0.8333, 0.3333, 0.1117], ["Si", 0.0, 0.6667, 0.1117], ["Si", 0.0, 0.1667, 0.1117], ["C", 0.1667, 0.6667, 0.1257], ["C", 0.3333, 0.0, 0.1257], ["C", 0.1667, 0.1667, 0.1257], ["C", 0.3333, 0.5, 0.1257], ["C", 0.5, 0.8333, 0.1257], ["C", 0.5, 0.3333, 0.1257], ["C", 0.6667, 0.6667, 0.1257], ["C", 0.8333, 0.0, 0.1257], ["C", 0.6667, 0.1667, 0.1257], ["C", 0.8333, 0.5, 0.1257], ["C", 0.0, 0.8333, 0.1257], ["C", 0.0, 0.3333, 0.1257], ["Si", 0.1667, 0.6667, 0.1675], ["Si", 0.3333, 0.0, 0.1675], ["Si", 0.1667, 0.1667, 0.1675], ["Si", 0.3333, 0.5, 0.1675], ["Si", 0.5, 0.8333, 0.1675], ["Si", 0.5, 0.3333, 0.1675], ["Si", 0.6667, 0.6667, 0.1675], ["Si", 0.8333, 0.0, 0.1675], ["Si", 0.6667, 0.1667, 0.1675], ["Si", 0.8333, 0.5, 0.1675], ["Si", 0.0, 0.8333, 0.1675], ["Si", 0.0, 0.3333, 0.1675], ["C", 1.0, 0.5, 0.1814], ["C", 0.1667, 0.8333, 0.1814], ["C", 0.0, 0.0, 0.1814], ["C", 0.1667, 0.3333, 0.1814], ["C", 0.3333, 0.6667, 0.1814], ["C", 0.3333, 0.1667, 0.1814], ["C", 0.5, 0.5, 0.1814], ["C", 0.6667, 0.8333, 0.1814], ["C", 0.5, 1.0, 0.1814], ["C", 0.6667, 0.3333, 0.1814], ["C", 0.8333, 0.6667, 0.1814], ["C", 0.8333, 0.1667, 0.1814], ["Si", 1.0, 0.5, 0.2234], ["Si", 0.1667, 0.8333, 0.2234], ["Si", 0.0, 0.0, 0.2234], ["Si", 0.1667, 0.3333, 0.2234], ["Si", 0.3333, 0.6667, 0.2234], ["Si", 0.3333, 0.1667, 0.2234], ["Si", 0.5, 0.5, 0.2234], ["Si", 0.6667, 0.8333, 0.2234], ["Si", 0.5, 1.0, 0.2234], ["Si", 0.6667, 0.3333, 0.2234], ["Si", 0.8333, 0.6667, 0.2234], ["Si", 0.8333, 0.1667, 0.2234], ["C", 0.1667, 0.6667, 0.2373], ["C", 0.3333, 0.0, 0.2373], ["C", 0.1667, 0.1667, 0.2373], ["C", 0.3333, 0.5, 0.2373], ["C", 0.5, 0.8333, 0.2373], ["C", 0.5, 0.3333, 0.2373], ["C", 0.6667, 0.6667, 0.2373], ["C", 0.8333, 0.0, 0.2373], ["C", 0.6667, 0.1667, 0.2373], ["C", 0.8333, 0.5, 0.2373], ["C", 0.0, 0.8333, 0.2373], ["C", 0.0, 0.3333, 0.2373], ["H", 0.1667, 0.6667, 0.2611], ["H", 0.3333, 0.0, 0.2611], ["H", 0.1667, 0.1667, 0.2611], ["H", 0.3333, 0.5, 0.2611], ["H", 0.5, 0.8333, 0.2611], ["H", 0.5, 0.3333, 0.2611], ["H", 0.6667, 0.6667, 0.2611], ["H", 0.8333, 0.0, 0.2611], ["H", 0.6667, 0.1667, 0.2611], ["H", 0.8333, 0.5, 0.2611], ["H", 0.0, 0.8333, 0.2611], ["H", 0.0, 0.3333, 0.2611], ["O", 0.0942, 0.222, 0.9022], ["Ta", 0.8437, 0.3254, 0.6677], ["N", 0.5537, 0.9251, 0.7058], ["N", 0.9795, 0.9994, 0.9578], ["N", 0.1641, 0.347, 0.6442], ["O", 0.6664, 0.2609, 0.8219], ["Ta", 0.6234, 0.6099, 0.8193], ["Ta", 0.3863, 0.1973, 0.7495], ["N", 0.2501, 0.2738, 0.7593], ["O", 0.0756, 0.7854, 0.8529], ["O", 0.8906, 0.0269, 0.8085], ["O", 0.0176, 0.3647, 0.6923], ["N", 0.5781, 0.1737, 0.7498], ["N", 0.6081, 0.6784, 0.9137], ["O", 0.0343, 0.2902, 0.8281], ["O", 0.8253, 0.7339, 0.8054], ["O", 0.8521, 0.475, 0.747], ["Ta", 0.3941, 0.0211, 0.9386], ["N", 0.8764, 0.2896, 0.9159], ["Ta", 0.7974, 0.8678, 0.7798], ["O", 0.1532, 0.3208, 0.9629], ["La", 0.2444, 0.3703, 0.8591], ["O", 0.2044, 0.8393, 0.964], ["O", 0.0154, 0.0323, 0.6443], ["O", 0.3775, 0.0441, 0.8416], ["O", 0.9653, 0.4555, 0.7998], ["O", 0.6613, 0.8177, 0.9645], ["Ta", 0.6937, 0.3335, 0.7251], ["N", 0.9112, 0.4696, 0.8593], ["O", 0.2957, 0.8599, 0.9142], ["O", 0.0024, 0.5007, 0.6431], ["O", 0.3457, 0.1428, 0.9618], ["Ta", 0.8122, 0.8226, 0.9356], ["O", 0.7238, 0.2139, 0.6989], ["N", 0.0619, 0.1156, 0.7067], ["O", 0.1415, 0.8122, 0.6436], ["O", 0.3083, 0.1706, 0.6463], ["La", 0.578, 0.5826, 0.6913], ["O", 0.8407, 0.1818, 0.6427], ["O", 0.5532, 0.1122, 0.9116], ["O", 0.3162, 0.5021, 0.804], ["Ta", 0.0008, 0.6818, 0.6719], ["Ta", 0.1759, 0.6705, 0.9346], ["O", 0.7182, 0.9824, 0.7605], ["Ta", 0.052, 0.9607, 0.7293], ["Ta", 0.1615, 0.1911, 0.6666], ["O", 0.8435, 0.8235, 0.7418], ["Ta", 0.8653, 0.3256, 0.8332], ["O", 0.8283, 0.6841, 0.9623], ["O", 0.1089, 0.7401, 0.7729], ["N", 0.6418, 0.8229, 0.649], ["O", 0.4843, 0.5717, 0.7412], ["Ta", 0.4277, 0.5757, 0.9338], ["O", 0.6975, 0.3483, 0.9636], ["O", 0.2647, 0.3775, 0.6955], ["Ta", 0.2082, 0.5141, 0.6742], ["O", 0.3362, 0.66, 0.9645], ["O", 0.7189, 0.4729, 0.9073], ["O", 0.214, 0.1866, 0.8233], ["O", 0.8476, 0.1721, 0.9655], ["O", 0.7712, 0.1468, 0.8603], ["O", 0.2692, 0.5848, 0.9124], ["O", 0.4849, 0.9845, 0.6437], ["O", 0.4997, 0.5804, 0.8543], ["N", 0.1867, 0.5173, 0.7476], ["O", 0.4745, 0.3285, 0.8629], ["O", 0.6953, 0.3301, 0.6433], ["O", 0.0068, 0.8126, 0.6996], ["Ta", 0.4956, 0.8403, 0.6676], ["N", 0.0154, 0.5218, 0.9625], ["O", 0.3797, 0.1359, 0.7894], ["O", 0.1442, 0.6454, 0.6889], ["O", 0.802, 0.9989, 0.9153], ["O", 0.8354, 0.494, 0.6894], ["Ta", 0.7312, 0.1175, 0.8997], ["N", 0.009, 0.6141, 0.9117], ["Ta", 0.5842, 0.5138, 0.8869], ["O", 0.3153, 0.6669, 0.6418], ["O", 0.4105, 0.8094, 0.7656], ["O", 0.4828, 0.4958, 0.9654], ["O", 0.0448, 0.9977, 0.7738], ["O", 0.5483, 0.4268, 0.804], ["O", 0.5289, 0.3539, 0.7189], ["Ta", 0.1376, 0.316, 0.7338], ["O", 0.8978, 0.7872, 0.9035], ["O", 0.8471, 0.6659, 0.6446], ["O", 0.7432, 0.6122, 0.8572], ["N", 0.5935, 0.7331, 0.7927], ["Ta", 0.851, 0.4394, 0.9339], ["O", 0.3926, 0.4205, 0.908], ["N", 0.2598, 0.0253, 0.732], ["O", 0.5042, 0.9903, 0.9657], ["La", 0.1697, 0.9157, 0.8103], ["Ta", 0.9307, 0.6513, 0.8749], ["Ta", 0.4775, 0.2272, 0.8272], ["O", 0.3983, 0.6462, 0.6896], ["Ta", 0.3927, 0.6151, 0.7702], ["O", 0.9861, 0.2369, 0.7628], ["Ta", 0.0367, 0.5504, 0.7646], ["Ta", 0.9999, 0.1793, 0.9378], ["O", 0.4976, 0.4961, 0.6458], ["Ta", 0.0719, 0.1853, 0.7964], ["Ta", 0.5542, 0.9732, 0.7451]]}, "definitions": "The barrier for holes is the channel's valence edge less the insulator's, and that for electrons is the insulator's conduction edge less the channel's. By our own rule, the glass's valence edge passes over one filled level for every 20 anions, which in oxides usually puts it 0.2 to 0.7 eV under the highest, and with nitrogen can put it further. Its conduction edge passes over up to as many empty levels that are spread over fewer than ten atoms.", "run_times": ["r²SCAN and HSE06 on the channel's crystal (8 atoms): 8 s on 16 vCPUs (Intel Xeon).", "melt, quench and vibrations of the glass with PET-MAD, 6 runs (99 atoms): 1,148 to 2,768 s each on 4 vCPUs (AMD EPYC, Intel Xeon).", "r²SCAN relaxation of the glass in the DFT code, 6 runs (99 atoms): 206 to 653 s each on 16 vCPUs (AMD EPYC, Intel Xeon).", "levels of the glass in the DFT code, once with HSE06 and twice with dielectric-dependent PBE0, 6 runs (99 atoms): 255 to 843 s each on 16 vCPUs (AMD EPYC).", "melt and quench of the insulator on the channel with PET-MAD, 10 runs (271 atoms): 678 to 1,965 s each on 16 vCPUs (AMD EPYC, Intel Xeon).", "r²SCAN relaxation of the stack in the DFT code, 10 runs (367 atoms): 216 to 543 s each on 16 vCPUs (AMD EPYC, Intel Xeon)."]}